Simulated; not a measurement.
{"formula": "TiWMoCr", "space_group": "F-43m", "property": "orbital make-up of the electronic states", "method": {"name": "r²SCAN, with Löwdin's projections of the states", "program": "our DFT code", "known_error": "In our tests on 61 crystals, our DFT code and VASP agreed within 0.05 eV on a centre and 1 point on a share nine times in ten, but another choice of orbitals often changes a share by 10 to 60% of itself, and typically moves a centre by 0.1 eV, or by 0.3 for an early metal's d and 0.7 for a metal's p."}, "notes": ["Our DFT code projects the states on free atoms' orbitals, made orthogonal by Löwdin's method, and our own script averages over energy, so counts and shares are approximate.", "A shell's centre is the mean energy of the middle 80% of its filled states, over all its element's atoms, and its marks are the means around their 10% and 90% points. Its count includes its share of the bonds, so a formally empty shell has one too.", "Energies are from the Fermi level, and states are counted down to −17 eV. A shell may have gaps between its marks, so its centre is a mean and needn't be a level. Weight in a distant band can pull a mark far out, and the centre too.", "Densities of states are of both spins, and are converged to about 5%, except beside narrow peaks and in dips. Those at the Fermi level are averaged over about 0.1 eV, so beside a steep edge they take in its tail.", "The rest of the states lies in shells that aren't named, such as most elements' outer s, or in no orbital, as between the atoms. Most metals' empty p shells aren't projected on, so their neighbours' counts and shares take in part of that weight.", "These states are calculated without spin–orbit coupling, which would split W 5d.", "The remaining notes are on the crystal's structure and ground state.", "r²SCAN puts the magnetic metals Cr, Fe and Co too low in energy beside many of their compounds, so one that has been made can seem unstable, most of all where that element is among its competing phases.", "r²SCAN can give a metal moments that are too large, or that the real one lacks, and can choose the wrong order."], "values": {"filled_shells": {"Ti 3d": {"electrons_per_atom": 2.8, "centre_eV": -1.74, "lower_mark_eV": -3.9, "upper_mark_eV": -0.3}, "W 5d": {"electrons_per_atom": 4.9, "centre_eV": -2.47, "lower_mark_eV": -4.0, "upper_mark_eV": -0.8}, "Mo 4d": {"electrons_per_atom": 5.4, "centre_eV": -2.26, "lower_mark_eV": -4.1, "upper_mark_eV": -0.7}, "Cr 3d": {"electrons_per_atom": 5.1, "centre_eV": -1.82, "lower_mark_eV": -3.5, "upper_mark_eV": -0.4}}, "states_at_the_fermi_level_per_eV_per_atom": 0.79, "mean_states_per_eV_per_atom_in_ranges_from_the_fermi_level": {"−1.5 to 0 eV": 1.21, "−0.3 to 0 eV": 0.94, "0 to 0.3 eV": 0.68, "0 to 1.5 eV": 0.67}, "shares_at_the_fermi_level_percent": {"Cr 3d": 32, "Ti 3d": 26, "Mo 4d": 14, "W 5d": 12, "the rest": 16}, "states_at_the_fermi_level_per_eV_per_atom_of_its_element": {"Ti 3d": 0.81, "W 5d": 0.39, "Mo 4d": 0.46, "Cr 3d": 1.02}}, "structure": {"cell": {"a": 6.208}, "sites": [["Ti", "4a", 0, 0, 0], ["W", "4b", 0.5, 0.5, 0.5], ["Mo", "4c", 0.25, 0.25, 0.25], ["Cr", "4d", 0.75, 0.75, 0.75]], "relaxed_in": "r²SCAN", "starting_structure": "a calculated one from the Alexandria database"}, "ground_state": {"method": "r²SCAN", "program": "our DFT code", "energy_above_hull_meV_per_atom": 102, "magnetic_order": "antiferromagnetic"}, "notes_on_the_results": {"notes": ["Within 1.5 eV of the Fermi level the density of states, per eV and atom and averaged over about 0.1 eV, is highest (1.45) at −1.45 eV. Within 1.5 eV of the Fermi level it is lowest (0.43) at +0.55 eV."]}, "run_times": {"this_property": ["Our DFT code, r²SCAN single point with density of states (16 atoms, 192 k-points, 1,350-point k-mesh for the density of states, spin-polarised): 71 s on 16 vCPUs (AMD EPYC)."]}}